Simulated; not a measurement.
{"formula": "La2TeO6", "space_group": "P321", "property": "refractive index and optical absorption", "method": {"name": "r²SCAN by independent particles, moved to HSE06's gap, without excitons, local fields, phonons or spin–orbit coupling", "program": "dft", "known_error": "In our tests on 54 crystals with direct gaps over 1.2 eV, it missed the refractive index measured below the gap by 3% on average, while Abbe numbers were about a quarter too high, and absorption near the edge was often only half the measured."}, "notes": ["If p, d or f levels of Te form a band edge, spin–orbit coupling mixes them, which can brighten a weak or forbidden transition, though not one that parity forbids, and can shrink the spread between polarisations. r²SCAN misplaces the f levels of La, so the transitions from or to them are unreliable.", "The remaining notes are on the crystal's structure and ground state.", "The gap in r²SCAN is typically 20 to 30% too narrow, by our tests."], "structure": {"cell": {"a": 9.367, "c": 5.521}, "sites": [["La", "3e", 0.395, 0, 0], ["La", "3f", 0.7312, 0, 0.5], ["Te", "1a", 0, 0, 0], ["Te", "2d", "1/3", "2/3", 0.5144], ["O", "6g", 0.0608, 0.1883, 0.2065], ["O", "6g", 0.1409, 0.591, 0.3116], ["O", "6g", 0.2366, 0.473, 0.721]], "relaxed_in": "r²SCAN", "starting_structure": "a guess, made by putting other elements into another crystal's structure, and relaxing or resizing it with learned potentials"}, "values": {"refractive_index_at_long_wavelengths": 1.89, "electronic_permittivity": 3.57, "refractive_index_at_589_nm": 1.92, "birefringence_at_long_wavelengths": 0.009, "birefringence_at_589_nm": 0.008, "abbe_number": 44, "onset_of_direct_absorption_at_1_per_μm_eV": 5.35, "onset_above_band_gap_eV": 0.62, "onset_of_direct_absorption_at_10_per_μm_eV": 5.85, "direct_absorption_at_589_nm_per_μm": 0, "efficiency_of_an_ideal_solar_cell_0.5_μm_thick_by_direct_absorption_percent": 0.0}, "ground_state": {"method": "r²SCAN", "program": "dft", "energy_above_hull_meV_per_atom": 29, "magnetic_order": "none"}, "notes_on_the_results": {"notes": ["Every transition is moved up by 1.14 eV, which makes the least direct gap 4.73 eV, as in HSE06. That is also its band gap.", "The transition across r²SCAN's least direct gap, at Γ, is weak: its Kane energy 2|p|²/m is 0.06 eV, as a mean over polarisations (0.00 across c and 0.19 along c). The first transition at that point whose mean Kane energy is 1 eV or more lies 1.06 eV higher.", "Direct absorption that is under 1 per μm, but can still matter in a thick piece, begins at the least direct gap of 4.73 eV.", "Some polarisation reaches 1 per μm at 5.30 eV, and at 5.46 eV all of them do, a spread of 0.15 eV. By axis, it is first reached at 5.30 eV across c and 5.46 eV along c.", "Up to 12 eV, the mean ε₂, smoothed by 0.1 eV, has a peak of 7.8 at 10.1 eV.", "The onsets share the error of HSE06's gap. In our tests on crystals other than halides to which it gave 4 to 6 eV, HSE06 missed 14 measured band gaps by 0.4 eV on average, nearly always too narrow, and 28 edges of absorption by as much, either way.", "The remaining notes are on the crystal's structure and ground state.", "The crystal lies 29 meV per atom above another structure of this formula, one from the Materials Project in space group P2_12_12_1."]}, "run_times": {"this_property": ["HSE06 single point with band energies (27 atoms, 16 k-points, bands at 2 k-points): 45 s on 16 vCPUs (AMD EPYC).", "r²SCAN single point with independent-particle optics (27 atoms, 36 k-points, 270 bands, k·p interpolation between the k-points): 2.6 min on 4 vCPUs (AMD EPYC).", "r²SCAN single point with independent-particle optics (27 atoms, 36 k-points, 1 k-point for the optics, 121 empty bands): 50 s on 4 vCPUs (AMD EPYC).", "Together these used 26 vCPU-minutes."]}}